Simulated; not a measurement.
{"formula": "Pb4ZrTi3O12", "space_group": "I4mm", "property": "band gap under pressure", "method": {"name": "r²SCAN, from cells of slightly less and more volume with the shape and atoms relaxed, at 0 K", "program": "dft", "known_error": "In our tests of r²SCAN on nine mostly stiff crystals without moments, the gap's dE/d ln V was on average 1.0 eV from the measured one and its dE/dP 7 meV per GPa, though a soft crystal's error per GPa can be many times that."}, "notes": ["The slopes leave out spin–orbit coupling, which can change them.", "The remaining notes are on the crystal's structure and ground state.", "The gap in r²SCAN is typically 20 to 30% too narrow, by our tests."], "caution": "Some of these results are doubtful; see the notes after them.", "values": {"gap_slope_with_pressure_meV_per_GPa": -25.5, "gap_slope_with_log_volume_eV": 1.36, "least_direct_gap_slope_with_log_volume_eV": null, "hydrostatic_bulk_modulus_GPa": 53.4}, "structure": {"cell": {"a": 7.869, "c": 8.669}, "sites": [["Pb", "8c", 0.241, 0.241, 0], ["Zr", "2a", 0, 0, 0.2853], ["Ti", "2a", 0, 0, 0.7703], ["Ti", "4b", 0, 0.5, 0.2744], ["O", "2a", 0, 0, 0.0594], ["O", "2a", 0, 0, 0.5675], ["O", "4b", 0, 0.5, 0.0734], ["O", "8d", 0.2482, 0, 0.8185], ["O", "8d", 0.2601, 0, 0.3261]], "relaxed_in": "r²SCAN", "starting_structure": "an ordered model of a disordered alloy, made by putting other elements into a structure from the Materials Project or the Crystallography Open Database and relaxing it with the learned potential PET-OMat"}, "ground_state": {"method": "r²SCAN", "program": "dft", "energy_above_hull_meV_per_atom": 17, "band_gap_eV": 2.42, "band_gap_with_spin_orbit_eV": 2.4, "magnetic_order": "none"}, "notes_on_the_results": {"notes": ["With 2% less and more volume (steps of 0.02 in ln V), and the shape and atoms relaxed, the pressure changes by +1.26 and −0.87 GPa, which is a bulk modulus of 53.4 GPa. Each 1% of volume changes a by −0.11% and c by 1.22%.", "The r²SCAN gap changes by −26 meV when squeezed and by +28 meV when stretched, so dE/d ln V is 1.36 eV and dE/dP is −25.5 meV per GPa.", "The least direct gap is given no slope, since the cell folds the bands of a smaller one.", "Its elastic constants give a hydrostatic bulk modulus of 50.6 GPa instead, so the modulus and any slopes are rough."]}, "run_times": {"this_property": ["r²SCAN relaxation in a fixed cell, 7 runs (20 atoms, 192 k-points): from 19 s (5 steps) to 59 s (7 steps) on 16 vCPUs, summing to 3.6 min.", "r²SCAN single point with band energies, 3 runs (20 atoms, 32 k-points): from 17 s (bands at 13 k-points) to 20 s (bands at 25 k-points) on 4 vCPUs (AMD EPYC), summing to 54 s.", "Together these used 61 vCPU-minutes."]}}